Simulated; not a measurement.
{"formula": "Se2S", "space_group": "C2", "property": "point defect", "of": {"defect": "interstitial H"}, "method": {"name": "HSE06 supercell at one k-point, with the atoms held where r²SCAN+rVV10 left them after a search in PBEsol, and corrected for its size", "program": "VASP 6.6.1, with our DFT code for the band gap and the permittivities, and pydefect 0.10.1 for the correction"}, "notes": ["Charges from +1 to −1 were calculated, in a supercell of 48 atoms whose images lie 11.5 Å apart. There, at one mean-value k-point, away from Γ, VASP relaxed 13 defect structures with PBEsol, and then, with r²SCAN+rVV10, the best at each charge that the defect held. A relaxation stops, often at its first step in the second functional, once it is predicted to gain under 4 meV more in the first or 8 meV in the second, and that gain is counted. One that runs out of steps may have up to 50 meV left. The size correction (after Kumagai and Oba) uses a static permittivity of 6.5 to 12.2 by axis.", "Only the nearest neighbours are listed, so longer bonds may be left out.", "The remaining notes are on the crystal's structure and ground state.", "The gap in r²SCAN+rVV10 is typically 20 to 30% too narrow, by our tests."], "values": {"host_band_gap_eV": 2.05, "stable_charges": [1, 0, -1], "transition_levels": [{"charges": "+1/0", "above_valence_band_eV": 0.66, "below_conduction_band_eV": 1.39}, {"charges": "0/-1", "above_valence_band_eV": 1.24, "below_conduction_band_eV": 0.81}]}, "structure": {"cell": {"a": 7.288, "b": 4.448, "c": 4.824, "beta": 90.69}, "sites": [["Se", "4c", 0.1148, 0, 0.3256], ["S", "2a", 0, 0.6933, 0]], "relaxed_in": "r²SCAN+rVV10", "starting_structure": "a calculated one from the Alexandria database"}, "ground_state": {"method": "r²SCAN+rVV10", "program": "our DFT code", "energy_above_hull_meV_per_atom": 35, "magnetic_order": "none"}, "notes_on_the_results": {"notes": ["VASP then ran HSE06 on three of the defect's structures and on the perfect cell, with the atoms held. Those are the states that were stable in r²SCAN or might become so, and the hybrid hasn't tested any other charge. The valence-band top is the perfect cell's highest level, moved by r²SCAN's step from its k-point to the true top, and the gap of 2.0 eV is HSE06's by our DFT code.", "As the Fermi level rises through the gap, the defect's charge goes from +1 to 0, then −1. (+1/0) lies 0.66 eV above the valence-band top and 1.39 eV below the conduction-band bottom. (0/−1) lies 1.24 eV above the valence-band top and 0.81 eV below the conduction-band bottom.", "Counting from the valence-band top, the study from r²SCAN+rVV10's energies, in the same gap, has (+1/0) at 0.60 eV; (0/−1) at 1.09 eV.", "At a charge of +1, it has 1 S at 1.36 Å. At a charge of 0, with one unpaired electron and 59% of the atoms' spin on one Se, it has 1 S at 1.37 Å. At a charge of −1, it has 1 S at 1.36 Å, and one S atom has moved 0.8 Å towards it."], "on_the_method": {"known_error": "This sort of defect wasn't checked systematically, but donors' levels deeper than 0.1 eV were 0.3 eV from measured ones on average, and anion vacancies' 0.5 eV."}}, "run_times": {"this_property": ["Our DFT code, r²SCAN single point, 2 runs (3 atoms): 6 s (128 k-points) and 9 s (486 k-points) on 4 vCPUs (Intel Xeon).", "Our DFT code, r²SCAN single point with band energies, 3 runs (3 atoms, 128 k-points): from 6 s (bands at 27 k-points) to 11 s (bands at 215 k-points) on 4 vCPUs (Intel Xeon), summing to 24 s.", "Our DFT code, HSE06 single point with band energies (3 atoms, 180 k-points, bands at 7 k-points): 59 s on 16 vCPUs (Intel Xeon).", "Our DFT code, r²SCAN single point with band energies (3 atoms, 240 k-points, bands at 4 k-points): 4 s on 4 vCPUs (AMD EPYC).", "Our DFT code, r²SCAN DFPT Γ-point phonons, permittivity and Born charges with their ground state (3 atoms, 180 k-points, further k-points of its own for the field's response): 17 s on 16 vCPUs (Intel Xeon).", "pydefect, finite-size charge corrections, 15 runs: 2 s each on 4 vCPUs, summing to 30 s.", "Its runs, timed or not, include those on the perfect crystal, and the semilocal search for the defect's structures."]}}